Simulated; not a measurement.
{"formula": "SrNi4P6", "space_group": "C2/c", "property": "electric field gradients and quadrupole couplings", "method": {"name": "r²SCAN", "program": "our DFT code", "known_error": "In our tests on 74 crystals, 83 quadrupole couplings of various elements lay typically 10% from the measured ones, and within 25% four times in five, though small ones can be far off."}, "notes": ["The gradients are for atoms at rest. Vzz is the tensor's principal value of largest size. A coupling is the size of eQVzz/h, for the isotope's tabulated quadrupole moment Q (Stone, IAEA, INDC(NDS)-0833, 2021). A site's number counts its element's sites in the structure's order."], "caution": "Some of these results are doubtful; see the notes after them.", "values": {"sites": {"Sr": {"Vzz_1e21_V_per_m2": -3.36, "asymmetry": 0.9, "isotope": "87Sr", "quadrupole_coupling_size_MHz": 24.8, "highest_NQR_line_MHz": 3.85}, "Ni1": {"Vzz_1e21_V_per_m2": -2.66, "asymmetry": 0.53, "Vzz_axis": "at 18° to its shortest bond (to P)", "isotope": "61Ni", "quadrupole_coupling_size_MHz": 10.4, "highest_NQR_line_MHz": 5.44}, "Ni2": {"Vzz_1e21_V_per_m2": -4.63, "asymmetry": 0.41, "Vzz_axis": "at 58° to its shortest bond (to P)", "isotope": "61Ni", "quadrupole_coupling_size_MHz": 18.1, "highest_NQR_line_MHz": 9.31}, "Ni3": {"Vzz_1e21_V_per_m2": -0.71, "asymmetry": 0.69, "Vzz_axis": "towards a neighbouring P", "isotope": "61Ni", "quadrupole_coupling_size_MHz": 2.77, "highest_NQR_line_MHz": 1.49}, "P1": {"Vzz_1e21_V_per_m2": 4.79, "asymmetry": 0.65}, "P2": {"Vzz_1e21_V_per_m2": 4.65, "asymmetry": 0.48}, "P3": {"Vzz_1e21_V_per_m2": 4.46, "asymmetry": 0.25}}}, "structure": {"cell": {"a": 7.948, "b": 7.583, "c": 10.786, "beta": 90.76}, "sites": [["Sr", "4e", 0, 0.147, 0.25], ["Ni", "4a", 0, 0, 0], ["Ni", "4b", 0, 0.5, 0], ["Ni", "8f", 0.1979, 0.1891, 0.7509], ["P", "8f", 0.117, 0.4672, 0.6923], ["P", "8f", 0.1292, 0.2431, 0.9491], ["P", "8f", 0.2482, 0.125, 0.5544]], "relaxed_in": "r²SCAN", "starting_structure": "a guess, made by putting other elements into another crystal's structure, and relaxing or resizing it with learned potentials"}, "ground_state": {"method": "r²SCAN", "program": "our DFT code", "energy_above_hull_meV_per_atom": 82, "magnetic_order": "none"}, "notes_on_the_results": {"notes": ["By Löwdin's projections, Ni1's d orbitals hold 8.88 electrons, and dxy + dx²−y² − (dxz + dyz)/2 − dz² is +0.22, with z along the axis of Vzz; Ni2's d orbitals hold 8.72 electrons, and dxy + dx²−y² − (dxz + dyz)/2 − dz² is −0.15, with z along the axis of Vzz; Ni3's d orbitals hold 8.88 electrons, and dxy + dx²−y² − (dxz + dyz)/2 − dz² is +0.22, with z along the axis of Vzz. These counts move charge from anions to cations, so they compare only between sites with like neighbours, and to about 0.03 electron. A positive imbalance makes Vzz more positive, but uneven p orbitals, which aren't counted, often outweigh it.", "The gradient at Ni1, Ni2 and Ni3 is less sure than the known error says. In our repeats of gradients over 0.3 × 10²¹ V/m² that passed our other checks, our DFT code's and VASP's sizes differed by over a quarter at 17 of 48 sites of Ni and 12 of 44 of Ir, against 4% of all others.", "Where the asymmetry is near 1, Vzz's sign and axis say little.", "The remaining notes are on the crystal's structure and ground state.", "In r²SCAN, a gap as narrow as this crystal's is often half the real one, or less."]}, "run_times": {"this_property": ["Our DFT code, r²SCAN single point with electric field gradients (22 atoms, 128 k-points): 20 s on 16 vCPUs (Intel Xeon).", "Our DFT code, r²SCAN single point (22 atoms, 128 k-points): 51 s on 16 vCPUs (Intel Xeon).", "Together these used 19 vCPU-minutes."]}}